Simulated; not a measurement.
{"formula": "KSrFeBr5", "space_group": "C2/c", "property": "band gap", "method": {"name": "HSE06, without phonons or spin–orbit coupling", "program": "dft", "known_error": "In our tests on 44 magnetic insulators of 3d metals, HSE06 missed the measured gap, mostly an edge of absorption, by 0.7 eV on average, and was usually too wide."}, "notes": ["Whether the gap is direct is judged in the zone of the magnetic cell, which is twice as large as the crystal's primitive cell and folds its bands.", "Excitations within a partly filled d shell can absorb light far below this gap.", "The remaining notes are on the crystal's structure and ground state.", "r²SCAN+U+rVV10 can choose the wrong magnetic order, or give one to a crystal that really has none."], "caution": "The crystal's structure or ground state is in some doubt; see the notes after the results.", "structure": {"cell": {"a": 9.388, "b": 12.663, "c": 10.358, "beta": 112.32}, "sites": [["K", "4e", 0, 0.3576, 0.25], ["Sr", "4a", 0, 0, 0], ["Fe", "4e", 0, 0.6812, 0.25], ["Br", "4e", 0, 0.1066, 0.25], ["Br", "8f", 0.1355, 0.2107, 0.6354], ["Br", "8f", 0.1653, 0.4324, 0.9447]], "relaxed_in": "r²SCAN+U+rVV10 (U = 2.5 eV on Fe)", "starting_structure": "a calculated one from the Alexandria database"}, "values": {"band_gap_eV": 3.63, "gap_type": "direct", "least_direct_gap_eV": 3.63, "sizes_of_the_largest_moments_within_atomic_spheres_μB": {"Fe": 3.56}}, "ground_state": {"method": "r²SCAN+U+rVV10", "program": "dft", "energy_above_hull_meV_per_atom": 81, "band_gap_eV": 2.95, "magnetic_order": "antiferromagnetic", "kind_of_order_is_decided_in_this_method": false}, "notes_on_the_results": {"notes": ["The remaining notes are on the crystal's structure and ground state.", "The magnetic order is undecided, since the lowest states are too close to rank with confidence."]}, "run_times": {"this_property": ["HSE06 single point with band energies (32 atoms, 4 k-points, bands at 6 k-points, spin-polarised): 75 s on 32 vCPUs (Intel Xeon)."]}}